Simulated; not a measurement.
{"formula": "Ag2CdSiSe3S", "space_group": "Cm", "property": "point defect", "of": {"defect": "Al on Si's site"}, "method": {"name": "HSE06 supercell at one k-point, with the atoms held where r²SCAN+rVV10 left them after a search in PBEsol, and corrected for its size", "program": "VASP 6.6.1, with our DFT code for the band gap and the permittivities, and pydefect 0.10.1 for the correction", "known_error": "Only two deep acceptors' levels were checked, which were 0.06 and 0.13 eV deeper than measured."}, "notes": ["Charges from +1 to −1 were calculated, in a supercell of 48 atoms whose images lie 10.8 Å apart. There, at one mean-value k-point, away from Γ, VASP relaxed eleven defect structures with PBEsol, and then, with r²SCAN+rVV10, the best at each charge that the defect held. A relaxation stops, often at its first step in the second functional, once it is predicted to gain under 4 meV more in the first or 8 meV in the second, and that gain is counted. One that runs out of steps may have up to 50 meV left. The size correction (after Kumagai and Oba) uses a static permittivity of 8.9 to 10.6 by axis.", "Only the nearest neighbours are listed, so longer bonds may be left out.", "The remaining notes are on the crystal's structure and ground state.", "r²SCAN+rVV10 puts Cu's and Ag's filled d levels too high, so such a compound's gap is typically 0.6 to 1.1 eV too narrow, and can close."], "caution": "Some of these results are doubtful; see the notes after them.", "values": {"host_band_gap_eV": 1.52, "stable_charges": [0, -1], "transition_levels": [{"charges": "0/-1", "above_valence_band_eV": null, "below_conduction_band_eV": null}]}, "structure": {"cell": {"a": 8.05, "b": 8.149, "c": 7.134, "beta": 123.69}, "sites": [["Ag", "4b", 0, 0.2303, 0], ["Cd", "2a", 0.5122, 0, 0.4839], ["Si", "2a", 1.0114, 0, 0.4836], ["Se", "2a", 0.6703, 0, 0.2408], ["Se", "4b", 0.1157, 0.2221, 0.7178], ["S", "2a", 0.1257, 0, 0.2758]], "relaxed_in": "r²SCAN+rVV10", "starting_structure": "a calculated one from the Open Quantum Materials Database"}, "ground_state": {"method": "r²SCAN+rVV10", "program": "our DFT code", "energy_above_hull_meV_per_atom": 43, "magnetic_order": "none"}, "notes_on_the_results": {"notes": ["VASP then ran HSE06 on two of the defect's structures and on the perfect cell, with the atoms held. Those are the states that were stable in r²SCAN or might become so, and the hybrid hasn't tested any other charge. The valence-band top is the perfect cell's highest level, moved by r²SCAN's step from its k-point to the true top, and the gap of 1.5 eV is HSE06's by our DFT code.", "A carrier is widely spread in the hybrid. In so small a cell its exchange with itself and the size correction then make its level too deep, so that isn't settled. In our tests such acceptors came out 0.15 to 0.35 eV deeper than measured.", "As the Fermi level rises through the gap, the defect's charge goes from 0 to −1. (0/−1) isn't settled, and came out 0.19 eV above the valence-band top and 1.33 eV below the conduction-band bottom. No positive state was found to be stable in the gap.", "Counting from the valence-band top, the study from r²SCAN+rVV10's energies, in the same gap, has (0/−1) shallow, about 0.11 eV from the valence-band top by a hydrogen-like model.", "At a charge of −1, it has 1 S at 2.24 Å and 3 Se at 2.37 Å, where Si had 1 S at 2.14 Å and 3 Se at 2.29 Å. At a charge of 0, with one unpaired electron and 45% of the atoms' spin on seven Se, it has 1 S at 2.24 Å and 3 Se at 2.38 Å, where Si had 1 S at 2.14 Å and 3 Se at 2.29 Å.", "At a charge of 0 a carrier has a wide orbital, which in so small a cell gains up to 0.11 eV too much by exchange with itself, so it may be bound that much less."]}, "run_times": {"this_property": ["Our DFT code, r²SCAN single point, 2 runs (8 atoms): 14 s (60 k-points) and 16 s (200 k-points) on 4 vCPUs.", "Our DFT code, r²SCAN single point with band energies, 3 runs (8 atoms): from 15 s (128 k-points, bands at 10 k-points) to 46 s (128 k-points, bands at 173 k-points) on 4 vCPUs, summing to 81 s.", "Our DFT code, HSE06 single point with band energies (8 atoms, 75 k-points, bands at 2 k-points): 1.7 min on 16 vCPUs (AMD EPYC).", "Our DFT code, r²SCAN DFPT Γ-point phonons, permittivity and Born charges with their ground state (8 atoms, 128 k-points, 432-point k-mesh for the density and further k-points of its own for the field's response): 2.0 min on 16 vCPUs (AMD EPYC).", "pydefect, finite-size charge corrections, 11 runs: 2 to 3 s each on 4 vCPUs (AMD EPYC), summing to 27 s.", "Its runs, timed or not, include those on the perfect crystal, and the semilocal search for the defect's structures."]}}